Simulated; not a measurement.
{"formula": "Ba3PbO", "space_group": "Pm-3m", "property": "optical response and colour of a metal", "method": {"name": "r²SCAN+rVV10", "program": "dft", "known_error": "In our tests on 21 metals, its reflectance near 633 nm missed the measured one by 4 percentage points in the median, but by 19 to 28 in copper, TiN and AuAl₂, and in an earlier test by 38 in VN."}, "notes": ["The spectrum is that of independent particles, without local fields or spin–orbit coupling. The free electrons' damping isn't calculated, but taken as 0.1 eV. The transitions between bands are smeared by 0.1 eV, and their lifetimes, which would smooth peaks and dips, are left out.", "A reflectance is a flat surface's at normal incidence, and the colour is that of its mirror reflection in daylight. They and ε are means over polarisations. The film is free-standing and has that mean ε, and the sunlight is AM1.5G. The sphere is far smaller than the wavelength, and a value for a range is a mean over photon energy. The dip is the lowest clear local minimum from 390 to 750 nm, and its place is only rough."], "caution": "Some of these results are doubtful; see the notes after them.", "values": {"unscreened_plasma_energy_of_free_electrons_eV": null, "lowest_plasmon_eV": null, "interband_onset_eV": null, "reflectance_percent": {"450 nm": 34, "550 nm": 41, "633 nm": 41, "650 nm": 40}, "permittivity_at_633_nm": {"ε1": 7.4, "ε2": 13}, "dip_in_reflectance": {"wavelength_nm": 430, "reflectance_percent": 33}, "interband_ε2": {"0.5 eV": 14, "0.75 eV": 14, "1 eV": 12, "1.25 eV": 11, "1.5 eV": 11, "2 eV": 13, "3 eV": 8.8, "5 eV": 4.1}, "colour_CIELAB": {"L*": 70, "a*": -3, "b*": 8, "C*": 8}, "sunlight_absorbed_by_an_opaque_piece_percent": 60, "daylight_through_a_10_nm_film_percent": 35, "absorption_of_a_small_sphere_in_water_um2_per_um3": {"400 to 700 nm": 17, "700 to 1350 nm": 5.4}, "mean_interband_ε2_from_800_to_2500_nm": 12}, "structure": {"cell": {"a": 5.453}, "sites": [["Ba", "3c", 0, 0.5, 0.5], ["Pb", "1a", 0, 0, 0], ["O", "1b", 0.5, 0.5, 0.5]], "relaxed_in": "r²SCAN+rVV10", "starting_structure": "a measured one from the Crystallography Open Database"}, "ground_state": {"method": "r²SCAN+rVV10", "program": "dft", "energy_above_hull_meV_per_atom": 0, "magnetic_order": "none"}, "notes_on_the_results": {"notes": ["In this method it is a semimetal, whose few free carriers depend on how the Fermi level is smeared. Their plasma energy comes out about 0.5 eV, which is too rough to count as a value, and the plasmon gets none either.", "Up to 8 eV, the mean ε₂ of the transitions between bands has local peaks of 14 at 2.0 eV, 11 at 3.3 eV and 7.4 at 4.6 eV. It is already over 1 at 0.3 eV, the lowest energy that is looked at, so no onset is given.", "Between 0.5 and 5 eV, a small sphere of it in water absorbs with its most prominent peak at 4.08 eV, where its cross-section for each volume is 72 μm² per μm³ and ε is −1.2 + 5.0i. By 5 eV that cross-section has risen further, to 118. The sphere's plasmon needs ε₁ near −3.5 and a small ε₂.", "The remaining notes are on the crystal's structure and ground state.", "The ground state's bands, in r²SCAN+rVV10, touch or overlap only slightly, and that functional can close a real gap."]}, "run_times": {"this_property": ["r²SCAN+rVV10 single point with independent-particle optics (5 atoms, 500 k-points, 59 empty bands): 3.9 min on 4 vCPUs (AMD EPYC)."]}}